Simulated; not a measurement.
{"property": "how strain changes a point defect's energies", "host": "fluorite-type NiSi2", "formula": "NiSi2", "defect": "Ga on a site of Si", "symbol": "Ga_Si", "method": "Plane-wave PAW DFT in our DFT code, in a supercell of 96 sites with 6×6×6 k-points, Methfessel–Paxton smearing of 0.2 eV and the defect's own symmetry, at 0 K and without vibrations, dispersion or spin–orbit coupling. It started on that site and was rattled and relaxed, and no other site was searched. PBEsol relaxed the atoms to 0.005 eV/Å without strain, and to 0.01 at each strain of the series. r²SCAN and RPBE each moved the atoms again, without strain. Each method has its own lattice and elastic constants, and its cutoff's middle is 390 eV in PBEsol, 570 eV in r²SCAN and 390 eV in RPBE. Each relaxed cell was searched for lower electronic states of that symmetry. A strained one starts from the unstrained structure and magnetic order, so another form may come lower under strain. Dipoles come from the stress less the perfect supercell's, averaged over the defect's own symmetry.", "known_error": "On about 4×4×4 k-points the main method (PBEsol, or RPBE in Fe, Co and Ni) missed 63 measured volumes of solutes and vacancies in elemental metals by just over 25% of their mean size on average, with every clear sign right, which narrowly fails a mark that was set beforehand. It was worst in iron and for both vacancies that were checked, whose contractions came out about twice the measured ones. No compound was checked. The series' departures from straight lines depend on the k-mesh, and are unsure.", "definitions": "Strain and stress are positive in tension. The conventional cell's a lies along x and its b in the plane of x and y, and tensors are listed as xx, yy, zz, yz, xz and xy. The elastic dipole is minus the formation energy's slope in the strain, with the atoms' chemical potentials fixed. The relaxation volume is that energy's slope in the pressure, where 1 Å³ is 6.24 meV/GPa. It's the crystal's change of volume at a fixed number of sites. An atom's listed neighbours are only its nearest, and may leave out bonds that are over about a tenth longer. Under biaxial strain the crystal is a film on the named plane with a free face, and under uniaxial stress a bar along the named direction with free sides, both by linear elasticity.", "notes": [], "host_crystal": {"space_group": "Fm-3m", "a_b_c_Å": {"PBEsol": [5.39, 5.39, 5.39], "r²SCAN": [5.386, 5.386, 5.386], "RPBE": [5.479, 5.479, 5.479]}, "volume_per_atom_Å3": {"PBEsol": 13.05, "r²SCAN": 13.02, "RPBE": 13.7}, "bulk_modulus_GPa": {"PBEsol": 160, "r²SCAN": 162, "RPBE": 138}, "elastic_constants_in_PBEsol_GPa": {"C11": 198, "C12": 141, "C44": 81}}, "structure_in_PBEsol": {"point_group_within_0.04_Å": "-43m", "in_words": "One Ga has 4 Ni at 2.40 Å and 6 Si at 2.69 Å, and lies on a site of Si, which in the perfect crystal has 4 neighbours at a mean 2.33 Å.", "nearest_atoms_Å": ["Ga 0.00 0.00 0.00", "Ni -1.39 -1.39 -1.39", "Ni 1.39 1.39 -1.39", "Ni 1.39 -1.39 1.39", "Ni -1.39 1.39 1.39", "Si 0.00 2.69 0.00", "Si 0.00 0.00 2.69", "Si 0.00 0.00 -2.69", "Si 0.00 -2.69 0.00", "Si 2.69 0.00 0.00", "Si -2.69 0.00 0.00"]}, "Bader_charges_and_volumes_in_PBEsol": "Ga +0.44 e and 12.9 Å³; the perfect host's Ni -0.98 e and 13.4 Å³; the perfect host's Si +0.49 e and 12.9 Å³", "elastic_dipole_eV": {"PBEsol": [1.1, 1.1, 1.1, 0.0, 0.0, 0.0], "r²SCAN": [1.0, 1.0, 1.0, 0.0, 0.0, 0.0], "RPBE": [1.4, 1.4, 1.4, 0.0, 0.0, 0.0]}, "relaxation_volume_Å3": {"PBEsol": 1.1, "r²SCAN": 0.9, "RPBE": 1.7}, "slopes_of_the_formation_energy": {"meV_per_%_of_biaxial_strain": {"(0 0 1)": {"PBEsol": -6, "r²SCAN": -6, "RPBE": -8}}, "meV_per_%_of_strain_under_uniaxial_stress": {"[1 0 0]": {"PBEsol": -2, "r²SCAN": -2, "RPBE": -2}}}, "agreement_of_the_methods": "Each of the defect's volumes and slopes has 3 methods. Of the 2 that aren't close to zero, they agree on every sign, and their range is a median 36% of the largest size. With PBEsol in VASP at 600 eV, on the same lattice, elastic constants and k-points, the relaxation volume of the defect is 1.0 Å³ against 1.1, which differs by 1% of the host's volume per atom. Its dipole's components change by up to 0.1 eV and its principal values by 0.1, of at most 1.1.", "series_in_PBEsol": {"hydrostatic_pressure": {"volume_change_%": [-1.5, 0.0, 1.5], "pressure_GPa": [2.49, 0.0, -2.32], "defect": {"change_in_formation_energy_meV": [16, 0, -16], "mean_distance_from_Ga_to_its_4_nearest_Ni_Å": [2.391, 2.404, 2.417]}}, "biaxial_strain_on_(0 0 1)": {"strain_%": [-2.0, -1.0, 0.0, 1.0, 2.0], "stress_GPa": [-3.0, -1.44, 0.0, 1.37, 2.76], "volume_change_per_unit_strain": 0.57, "defect": {"change_in_formation_energy_meV": [23, 11, 0, 1, 12], "mean_distance_from_Ga_to_its_4_nearest_Ni_Å": [2.393, 2.399, 2.404, 2.409, 2.414]}}, "uniaxial_stress_along_[1 0 0]": {"strain_%": [-1.0, 0.0, 1.0], "stress_GPa": [-0.8, 0.0, 0.81], "volume_change_per_unit_strain": 0.17, "defect": {"change_in_formation_energy_meV": [5, 0, 1], "mean_distance_from_Ga_to_its_4_nearest_Ni_Å": [2.403, 2.404, 2.406]}}}, "run_times": ["PBEsol relaxation, in our DFT code (96 atoms): 32 s on 16 vCPUs (AMD EPYC).", "PBEsol relaxation and search for lower states of the perfect supercell, in our DFT code (96 atoms): 55 s on 16 vCPUs (AMD EPYC).", "PBEsol relaxation and search for lower states, in our DFT code (96 atoms): 136 s on 16 vCPUs (AMD EPYC).", "PBEsol relaxations and searches for lower states under strain of the perfect supercell, in our DFT code, 3 runs (96 atoms): 97 to 246 s each on 16 vCPUs (AMD EPYC).", "PBEsol relaxations and searches for lower states under strain, in our DFT code, 3 runs (96 atoms): 299 to 1,094 s each on 16 vCPUs (AMD EPYC).", "r²SCAN relaxation and search for lower states of the perfect supercell, in our DFT code (96 atoms): 91 s on 16 vCPUs (AMD EPYC).", "r²SCAN relaxation and search for lower states, in our DFT code (96 atoms): 349 s on 16 vCPUs (AMD EPYC).", "RPBE relaxation and search for lower states of the perfect supercell, in our DFT code (96 atoms): 55 s on 16 vCPUs (AMD EPYC).", "RPBE relaxation and search for lower states, in our DFT code (96 atoms): 172 s on 16 vCPUs (AMD EPYC)."]}